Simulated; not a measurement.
{"material": "Ir in Ag", "family": "solutes and stacking faults in silver and gold", "design": {"metal": "Ag", "solute": "Ir"}, "subject": "A solute's effect on the intrinsic stacking fault of an fcc metal", "method": "The DFT code: r²SCAN with PAW at 420 eV and Gaussian smearing of 0.2 eV, extrapolated to none. Periodic stacks of six close-packed layers of four atoms, with and without an intrinsic fault, have their atoms relaxed in a fixed cell, on a mesh of 15×15×5 k-points, or 17×17×6 in Cu. A solute's volume comes from the stress in a cube of 108 atoms, which the learned potential PET-OMat relaxes first. It has 6×6×6 k-points, or 3×3×3 where a solute off centre leaves too little symmetry, which moved three solutes' volumes by 0.3 to 0.8 Å³. Solutes from Ti to Co, Nb to Ru and Ta to Os are given a starting spin. If PET-OMat finds that a rattle lowers any stack with the solute, all four start from its rattled minima. Those stacks, and the ones with spin in Ag or Au, have 11×11×4 k-points, or 13×13×5 in Cu.", "check_against_measurements": {"summary": "Six pure metals' faults were compared with the medians of electron microscopy's values (among them Cockayne 1971, Stobbs 1971, Jenkins 1972, Carter 1977, Mills 1989 and Balk 2001), and the ratio between two of them was about 30% off. Five solutes' slopes were 1.6 mJ/m² off for each at.%, against 2.7 for predicting no change: Sn in Ag (Ruff 1967), and in Cu, where ours were all steeper, Al (Carter 1977 and others), Mn (Phil. Mag. A 56, 161, 1987), Zn (Howie 1961) and Ge (J. Phys. Soc. Japan 18 Suppl. II, 118, 1963), the last two being single alloys of 8 to 10 at.% that we set against other studies' pure Cu. A sixth, Mg in Al (Kritzinger 1967), whose measured change is within its own error, was missed by 36. Those slopes took the pure metal as the zero. After tests in thicker stacks the third layer replaced it, and the same five are then 0.95 mJ/m² off, which is no fresh test. Differences between solutes were tested only within Cu, while nothing checks a solute in Au or the added volume.", "properties": {"slope of the stacking-fault energy": {"bar": "missed, with an error of 1.6 mJ/m² on five solutes in Cu and Ag, which is just at the bar and beats the 2.7 of predicting no change, though counting an imprecise measurement in Al would make both about 15, and the slope's zero has since been changed", "least_change_taken_as_resolved": "2.4 mJ/m² per at.%"}}}, "limits": "All is at 0 K. The solute takes the place of a metal atom and lies at random, so it doesn't gather at the fault, and whether it would dissolve or precipitate isn't tested. Each solute has six images of itself two bond lengths away in its layer, with their spins parallel. The third layer is the slope's zero, which leaves out whatever the solute does from afar, as by swelling the lattice. For six solutes in Cu, five of them picked since their third layer lay far from the pure metal's value, stacks of twelve layers gave slopes within 1.0 mJ/m² of these with their own farthest layer as the zero, and within 2.6 with the pure metal as the zero. All four slopes that were checked in Cu were 0.4 to 1.2 mJ/m² too negative, so the sign of a slope smaller than that is unsure. A solute with spin starts from one state in each cell, and no lower one is sought. In the DFT code, another start lowered the unrelaxed stack with the solute beside the fault by 0.04 to 0.06 eV for Ti in Ag, by 0.02 for V in Au, and by under 0.01 for six other pairs. There 0.01 eV is 0.4 mJ/m² in the slope, so the sign of Ti's in Ag is unsure.", "values": [{"property": "volume that one dissolved atom adds", "value": -4.497, "unit": "Å³"}, {"property": "stacking-fault energy of the pure metal", "value": 18.212, "unit": "mJ/m²"}, {"property": "slope of the stacking-fault energy", "value": 2.493, "unit": "mJ/m² per at.%"}], "report": "Ag is fcc here, with a = 4.105 Å and a bulk modulus of 102 GPa.\nIn the grain, Ir (in place of one Ag, 12 neighbours at 2.86 Å and the next at 4.12) changes the volume by -4.50 Å³, or -26% of one Ag atom's. The learned potential PET-OMat relaxed that cell, and r²SCAN's forces on it were too small to ask for a further step.\nAt 0 K, the intrinsic stacking fault of pure Ag costs 18.2 mJ/m². With Ir as a quarter of the first, second or third layer from the fault, it costs 53.2, 42.4 or 32.2. In so thin a stack the solute's images can shift all three alike, so the third is taken as the zero. A random solution has the first two's differences from it on both sides of the fault, so each at.% changes the fault's energy by +2.49 mJ/m².", "cells": [{"cell": "clean grain", "dft_version": "0.2.0", "k_mesh": [6, 6, 6], "energy_eV": -821225.5032094361, "stress_GPa": [[0.0319, -0.0, 0.0], [-0.0, 0.0319, -0.0], [0.0, -0.0, 0.0319]], "total_site_moment_bohr_magnetons": 0.0, "start_made_by": "the ideal lattice", "start_angstrom": {"symbols": ["Ag", "Ag", "Ag", "Ag", "Ag", "Ag", "Ag", "Ag", "Ag", "Ag", "Ag", "Ag", "Ag", "Ag", "Ag", "Ag", "Ag", "Ag", "Ag", "Ag", "Ag", "Ag", "Ag", "Ag", "Ag", "Ag", "Ag", "Ag", "Ag", "Ag", "Ag", "Ag", "Ag", "Ag", "Ag", "Ag", "Ag", "Ag", "Ag", "Ag", "Ag", "Ag", "Ag", "Ag", "Ag", "Ag", "Ag", "Ag", "Ag", "Ag", "Ag", "Ag", "Ag", "Ag", "Ag", "Ag", "Ag", "Ag", "Ag", "Ag", "Ag", "Ag", "Ag", "Ag", "Ag", "Ag", "Ag", "Ag", "Ag", "Ag", "Ag", "Ag", "Ag", "Ag", "Ag", "Ag", "Ag", "Ag", "Ag", "Ag", "Ag", "Ag", "Ag", "Ag", "Ag", "Ag", "Ag", "Ag", "Ag", "Ag", "Ag", "Ag", "Ag", "Ag", "Ag", "Ag", "Ag", "Ag", "Ag", "Ag", "Ag", "Ag", "Ag", "Ag", "Ag", "Ag", "Ag", "Ag"], "cell": [[12.3144, 0.0, 0.0], [0.0, 12.3144, 0.0], [0.0, 0.0, 12.3144]], "positions": [[0.0, 0.0, 0.0], [0.0, 2.0524, 2.0524], [2.0524, 0.0, 2.0524], [2.0524, 2.0524, 0.0], [0.0, 0.0, 4.1048], [0.0, 2.0524, 6.1572], [2.0524, 0.0, 6.1572], [2.0524, 2.0524, 4.1048], [0.0, 0.0, 8.2096], [0.0, 2.0524, 10.262], [2.0524, 0.0, 10.262], [2.0524, 2.0524, 8.2096], [0.0, 4.1048, 0.0], [0.0, 6.1572, 2.0524], [2.0524, 4.1048, 2.0524], [2.0524, 6.1572, 0.0], [0.0, 4.1048, 4.1048], [0.0, 6.1572, 6.1572], [2.0524, 4.1048, 6.1572], [2.0524, 6.1572, 4.1048], [0.0, 4.1048, 8.2096], [0.0, 6.1572, 10.262], [2.0524, 4.1048, 10.262], [2.0524, 6.1572, 8.2096], [0.0, 8.2096, 0.0], [0.0, 10.262, 2.0524], [2.0524, 8.2096, 2.0524], [2.0524, 10.262, 0.0], [0.0, 8.2096, 4.1048], [0.0, 10.262, 6.1572], [2.0524, 8.2096, 6.1572], [2.0524, 10.262, 4.1048], [0.0, 8.2096, 8.2096], [0.0, 10.262, 10.262], [2.0524, 8.2096, 10.262], [2.0524, 10.262, 8.2096], [4.1048, 0.0, 0.0], [4.1048, 2.0524, 2.0524], [6.1572, 0.0, 2.0524], [6.1572, 2.0524, 0.0], [4.1048, 0.0, 4.1048], [4.1048, 2.0524, 6.1572], [6.1572, 0.0, 6.1572], [6.1572, 2.0524, 4.1048], [4.1048, 0.0, 8.2096], [4.1048, 2.0524, 10.262], [6.1572, 0.0, 10.262], [6.1572, 2.0524, 8.2096], [4.1048, 4.1048, 0.0], [4.1048, 6.1572, 2.0524], [6.1572, 4.1048, 2.0524], [6.1572, 6.1572, 0.0], [4.1048, 4.1048, 4.1048], [4.1048, 6.1572, 6.1572], [6.1572, 4.1048, 6.1572], [6.1572, 6.1572, 4.1048], [4.1048, 4.1048, 8.2096], [4.1048, 6.1572, 10.262], [6.1572, 4.1048, 10.262], [6.1572, 6.1572, 8.2096], [4.1048, 8.2096, 0.0], [4.1048, 10.262, 2.0524], [6.1572, 8.2096, 2.0524], [6.1572, 10.262, 0.0], [4.1048, 8.2096, 4.1048], [4.1048, 10.262, 6.1572], [6.1572, 8.2096, 6.1572], [6.1572, 10.262, 4.1048], [4.1048, 8.2096, 8.2096], [4.1048, 10.262, 10.262], [6.1572, 8.2096, 10.262], [6.1572, 10.262, 8.2096], [8.2096, 0.0, 0.0], [8.2096, 2.0524, 2.0524], [10.262, 0.0, 2.0524], [10.262, 2.0524, 0.0], [8.2096, 0.0, 4.1048], [8.2096, 2.0524, 6.1572], [10.262, 0.0, 6.1572], [10.262, 2.0524, 4.1048], [8.2096, 0.0, 8.2096], [8.2096, 2.0524, 10.262], [10.262, 0.0, 10.262], [10.262, 2.0524, 8.2096], [8.2096, 4.1048, 0.0], [8.2096, 6.1572, 2.0524], [10.262, 4.1048, 2.0524], [10.262, 6.1572, 0.0], [8.2096, 4.1048, 4.1048], [8.2096, 6.1572, 6.1572], [10.262, 4.1048, 6.1572], [10.262, 6.1572, 4.1048], [8.2096, 4.1048, 8.2096], [8.2096, 6.1572, 10.262], [10.262, 4.1048, 10.262], [10.262, 6.1572, 8.2096], [8.2096, 8.2096, 0.0], [8.2096, 10.262, 2.0524], [10.262, 8.2096, 2.0524], [10.262, 10.262, 0.0], [8.2096, 8.2096, 4.1048], [8.2096, 10.262, 6.1572], [10.262, 8.2096, 6.1572], [10.262, 10.262, 4.1048], [8.2096, 8.2096, 8.2096], [8.2096, 10.262, 10.262], [10.262, 8.2096, 10.262], [10.262, 10.262, 8.2096]]}, "relaxed_by_dft_angstrom": {"symbols": ["Ag", "Ag", "Ag", "Ag", "Ag", "Ag", "Ag", "Ag", "Ag", "Ag", "Ag", "Ag", "Ag", "Ag", "Ag", "Ag", "Ag", "Ag", "Ag", "Ag", "Ag", "Ag", "Ag", "Ag", "Ag", "Ag", "Ag", "Ag", "Ag", "Ag", "Ag", "Ag", "Ag", "Ag", "Ag", "Ag", "Ag", "Ag", "Ag", "Ag", "Ag", "Ag", "Ag", "Ag", "Ag", "Ag", "Ag", "Ag", "Ag", "Ag", "Ag", "Ag", "Ag", "Ag", "Ag", "Ag", "Ag", "Ag", "Ag", "Ag", "Ag", "Ag", "Ag", "Ag", "Ag", "Ag", "Ag", "Ag", "Ag", "Ag", "Ag", "Ag", "Ag", "Ag", "Ag", "Ag", "Ag", "Ag", "Ag", "Ag", "Ag", "Ag", "Ag", "Ag", "Ag", "Ag", "Ag", "Ag", "Ag", "Ag", "Ag", "Ag", "Ag", "Ag", "Ag", "Ag", "Ag", "Ag", "Ag", "Ag", "Ag", "Ag", "Ag", "Ag", "Ag", "Ag", "Ag", "Ag"], "cell": [[12.3144, 0.0, 0.0], [0.0, 12.3144, 0.0], [0.0, 0.0, 12.3144]], "positions": [[0.0, 0.0, 0.0], [0.0, 2.0524, 2.0524], [2.0524, 0.0, 2.0524], [2.0524, 2.0524, 0.0], [0.0, 0.0, 4.1048], [0.0, 2.0524, 6.1572], [2.0524, 0.0, 6.1572], [2.0524, 2.0524, 4.1048], [0.0, 0.0, 8.2096], [0.0, 2.0524, 10.262], [2.0524, 0.0, 10.262], [2.0524, 2.0524, 8.2096], [0.0, 4.1048, 0.0], [0.0, 6.1572, 2.0524], [2.0524, 4.1048, 2.0524], [2.0524, 6.1572, 0.0], [0.0, 4.1048, 4.1048], [0.0, 6.1572, 6.1572], [2.0524, 4.1048, 6.1572], [2.0524, 6.1572, 4.1048], [0.0, 4.1048, 8.2096], [0.0, 6.1572, 10.262], [2.0524, 4.1048, 10.262], [2.0524, 6.1572, 8.2096], [0.0, 8.2096, 0.0], [0.0, 10.262, 2.0524], [2.0524, 8.2096, 2.0524], [2.0524, 10.262, 0.0], [0.0, 8.2096, 4.1048], [0.0, 10.262, 6.1572], [2.0524, 8.2096, 6.1572], [2.0524, 10.262, 4.1048], [0.0, 8.2096, 8.2096], [0.0, 10.262, 10.262], [2.0524, 8.2096, 10.262], [2.0524, 10.262, 8.2096], [4.1048, 0.0, 0.0], [4.1048, 2.0524, 2.0524], [6.1572, 0.0, 2.0524], [6.1572, 2.0524, 0.0], [4.1048, 0.0, 4.1048], [4.1048, 2.0524, 6.1572], [6.1572, 0.0, 6.1572], [6.1572, 2.0524, 4.1048], [4.1048, 0.0, 8.2096], [4.1048, 2.0524, 10.262], [6.1572, 0.0, 10.262], [6.1572, 2.0524, 8.2096], [4.1048, 4.1048, 0.0], [4.1048, 6.1572, 2.0524], [6.1572, 4.1048, 2.0524], [6.1572, 6.1572, 0.0], [4.1048, 4.1048, 4.1048], [4.1048, 6.1572, 6.1572], [6.1572, 4.1048, 6.1572], [6.1572, 6.1572, 4.1048], [4.1048, 4.1048, 8.2096], [4.1048, 6.1572, 10.262], [6.1572, 4.1048, 10.262], [6.1572, 6.1572, 8.2096], [4.1048, 8.2096, 0.0], [4.1048, 10.262, 2.0524], [6.1572, 8.2096, 2.0524], [6.1572, 10.262, 0.0], [4.1048, 8.2096, 4.1048], [4.1048, 10.262, 6.1572], [6.1572, 8.2096, 6.1572], [6.1572, 10.262, 4.1048], [4.1048, 8.2096, 8.2096], [4.1048, 10.262, 10.262], [6.1572, 8.2096, 10.262], [6.1572, 10.262, 8.2096], [8.2096, 0.0, 0.0], [8.2096, 2.0524, 2.0524], [10.262, 0.0, 2.0524], [10.262, 2.0524, 0.0], [8.2096, 0.0, 4.1048], [8.2096, 2.0524, 6.1572], [10.262, 0.0, 6.1572], [10.262, 2.0524, 4.1048], [8.2096, 0.0, 8.2096], [8.2096, 2.0524, 10.262], [10.262, 0.0, 10.262], [10.262, 2.0524, 8.2096], [8.2096, 4.1048, 0.0], [8.2096, 6.1572, 2.0524], [10.262, 4.1048, 2.0524], [10.262, 6.1572, 0.0], [8.2096, 4.1048, 4.1048], [8.2096, 6.1572, 6.1572], [10.262, 4.1048, 6.1572], [10.262, 6.1572, 4.1048], [8.2096, 4.1048, 8.2096], [8.2096, 6.1572, 10.262], [10.262, 4.1048, 10.262], [10.262, 6.1572, 8.2096], [8.2096, 8.2096, 0.0], [8.2096, 10.262, 2.0524], [10.262, 8.2096, 2.0524], [10.262, 10.262, 0.0], [8.2096, 8.2096, 4.1048], [8.2096, 10.262, 6.1572], [10.262, 8.2096, 6.1572], [10.262, 10.262, 4.1048], [8.2096, 8.2096, 8.2096], [8.2096, 10.262, 10.262], [10.262, 8.2096, 10.262], [10.262, 10.262, 8.2096]]}}, {"cell": "grain with one Ir", "site": "in place of one Ag, 12 neighbours at 2.86 Å and the next at 4.12", "energy_from_the_grain_eV": 0.0, "k_mesh": [6, 6, 6], "energy_eV": -825568.973329765, "stress_GPa": [[0.278, 0.0, 0.0], [0.0, 0.278, 0.0], [0.0, 0.0, 0.278]], "total_site_moment_bohr_magnetons": 0.0, "start_made_by": "relaxation in the learned potential PET-OMat", "start_angstrom": {"symbols": ["Ir", "Ag", "Ag", "Ag", "Ag", "Ag", "Ag", "Ag", "Ag", "Ag", "Ag", "Ag", "Ag", "Ag", "Ag", "Ag", "Ag", "Ag", "Ag", "Ag", "Ag", "Ag", "Ag", "Ag", "Ag", "Ag", "Ag", "Ag", "Ag", "Ag", "Ag", "Ag", "Ag", "Ag", "Ag", "Ag", "Ag", "Ag", "Ag", "Ag", "Ag", "Ag", "Ag", "Ag", "Ag", "Ag", "Ag", "Ag", "Ag", "Ag", "Ag", "Ag", "Ag", "Ag", "Ag", "Ag", "Ag", "Ag", "Ag", "Ag", "Ag", "Ag", "Ag", "Ag", "Ag", "Ag", "Ag", "Ag", "Ag", "Ag", "Ag", "Ag", "Ag", "Ag", "Ag", "Ag", "Ag", "Ag", "Ag", "Ag", "Ag", "Ag", "Ag", "Ag", "Ag", "Ag", "Ag", "Ag", "Ag", "Ag", "Ag", "Ag", "Ag", "Ag", "Ag", "Ag", "Ag", "Ag", "Ag", "Ag", "Ag", "Ag", "Ag", "Ag", "Ag", "Ag", "Ag", "Ag"], "cell": [[12.3144, 0.0, 0.0], [0.0, 12.3144, 0.0], [0.0, 0.0, 12.3144]], "positions": [[0.001142, 0.002503, 0.005775], [0.001142, 2.026705, 2.029977], [2.025343, 0.002503, 2.029977], [2.025343, 2.026705, 0.005775], [0.001142, 0.002503, 4.121199], [0.001142, 2.056474, 6.162975], [2.055112, 0.002503, 6.162975], [2.049531, 2.050892, 4.106295], [0.001142, 0.002503, 8.204751], [0.001142, 2.026705, 10.295973], [2.025343, 0.002503, 10.295973], [2.049531, 2.050892, 8.219655], [0.001142, 4.117927, 0.005775], [0.001142, 6.159703, 2.059745], [2.049531, 4.103023, 2.054164], [2.055112, 6.159703, 0.005775], [0.001142, 4.094142, 4.097414], [0.001142, 6.159703, 6.162975], [2.050182, 4.105934, 6.162975], [2.050182, 6.159703, 4.109206], [0.001142, 4.094142, 8.228536], [0.001142, 6.159703, 10.266205], [2.049531, 4.103023, 10.271786], [2.050182, 6.159703, 8.216744], [0.001142, 8.201479, 0.005775], [0.001142, 10.292701, 2.029977], [2.049531, 8.216383, 2.054164], [2.025343, 10.292701, 0.005775], [0.001142, 8.225264, 4.097414], [0.001142, 10.262933, 6.162975], [2.050182, 8.213472, 6.162975], [2.049531, 10.268514, 4.106295], [0.001142, 8.225264, 8.228536], [0.001142, 10.292701, 10.295973], [2.049531, 8.216383, 10.271786], [2.049531, 10.268514, 8.219655], [4.116566, 0.002503, 0.005775], [4.101662, 2.050892, 2.054164], [6.158342, 0.002503, 2.059745], [6.158342, 2.056474, 0.005775], [4.092781, 0.002503, 4.097414], [4.104573, 2.051543, 6.162975], [6.158342, 0.002503, 6.162975], [6.158342, 2.051543, 4.109206], [4.092781, 0.002503, 8.228536], [4.101662, 2.050892, 10.271786], [6.158342, 0.002503, 10.266205], [6.158342, 2.051543, 8.216744], [4.092781, 4.094142, 0.005775], [4.104573, 6.159703, 2.054815], [6.158342, 4.105934, 2.054815], [6.158342, 6.159703, 0.005775], [4.103688, 4.10505, 4.108322], [4.10408, 6.159703, 6.162975], [6.158342, 4.105441, 6.162975], [6.158342, 6.159703, 4.108713], [4.103688, 4.10505, 8.217628], [4.104573, 6.159703, 10.271135], [6.158342, 4.105934, 10.271135], [6.158342, 6.159703, 8.217237], [4.092781, 8.225264, 0.005775], [4.101662, 10.268514, 2.054164], [6.158342, 8.213472, 2.054815], [6.158342, 10.262933, 0.005775], [4.103688, 8.214356, 4.108322], [4.104573, 10.267863, 6.162975], [6.158342, 8.213965, 6.162975], [6.158342, 10.267863, 4.109206], [4.103688, 8.214356, 8.217628], [4.101662, 10.268514, 10.271786], [6.158342, 8.213472, 10.271135], [6.158342, 10.267863, 8.216744], [8.200117, 0.002503, 0.005775], [8.215021, 2.050892, 2.054164], [10.29134, 0.002503, 2.029977], [10.29134, 2.026705, 0.005775], [8.223903, 0.002503, 4.097414], [8.212111, 2.051543, 6.162975], [10.261571, 0.002503, 6.162975], [10.267152, 2.050892, 4.106295], [8.223903, 0.002503, 8.228536], [8.215021, 2.050892, 10.271786], [10.29134, 0.002503, 10.295973], [10.267152, 2.050892, 8.219655], [8.223903, 4.094142, 0.005775], [8.212111, 6.159703, 2.054815], [10.267152, 4.103023, 2.054164], [10.261571, 6.159703, 0.005775], [8.212995, 4.10505, 4.108322], [8.212604, 6.159703, 6.162975], [10.266501, 4.105934, 6.162975], [10.266501, 6.159703, 4.109206], [8.212995, 4.10505, 8.217628], [8.212111, 6.159703, 10.271135], [10.267152, 4.103023, 10.271786], [10.266501, 6.159703, 8.216744], [8.223903, 8.225264, 0.005775], [8.215021, 10.268514, 2.054164], [10.267152, 8.216383, 2.054164], [10.29134, 10.292701, 0.005775], [8.212995, 8.214356, 4.108322], [8.212111, 10.267863, 6.162975], [10.266501, 8.213472, 6.162975], [10.267152, 10.268514, 4.106295], [8.212995, 8.214356, 8.217628], [8.215021, 10.268514, 10.271786], [10.267152, 8.216383, 10.271786], [10.267152, 10.268514, 8.219655]]}, "relaxed_by_dft_angstrom": {"symbols": ["Ir", "Ag", "Ag", "Ag", "Ag", "Ag", "Ag", "Ag", "Ag", "Ag", "Ag", "Ag", "Ag", "Ag", "Ag", "Ag", "Ag", "Ag", "Ag", "Ag", "Ag", "Ag", "Ag", "Ag", "Ag", "Ag", "Ag", "Ag", "Ag", "Ag", "Ag", "Ag", "Ag", "Ag", "Ag", "Ag", "Ag", "Ag", "Ag", "Ag", "Ag", "Ag", "Ag", "Ag", "Ag", "Ag", "Ag", "Ag", "Ag", "Ag", "Ag", "Ag", "Ag", "Ag", "Ag", "Ag", "Ag", "Ag", "Ag", "Ag", "Ag", "Ag", "Ag", "Ag", "Ag", "Ag", "Ag", "Ag", "Ag", "Ag", "Ag", "Ag", "Ag", "Ag", "Ag", "Ag", "Ag", "Ag", "Ag", "Ag", "Ag", "Ag", "Ag", "Ag", "Ag", "Ag", "Ag", "Ag", "Ag", "Ag", "Ag", "Ag", "Ag", "Ag", "Ag", "Ag", "Ag", "Ag", "Ag", "Ag", "Ag", "Ag", "Ag", "Ag", "Ag", "Ag", "Ag", "Ag"], "cell": [[12.3144, 0.0, 0.0], [0.0, 12.3144, 0.0], [0.0, 0.0, 12.3144]], "positions": [[0.001142, 0.002503, 0.005775], [0.001142, 2.026705, 2.029977], [2.025344, 0.002503, 2.029977], [2.025344, 2.026705, 0.005775], [0.001142, 0.002503, 4.121199], [0.001142, 2.056473, 6.162975], [2.055112, 0.002503, 6.162975], [2.049531, 2.050892, 4.106295], [0.001142, 0.002503, 8.204751], [0.001142, 2.026705, 10.295973], [2.025344, 0.002503, 10.295973], [2.049531, 2.050892, 8.219655], [0.001142, 4.117927, 0.005775], [0.001142, 6.159703, 2.059745], [2.049531, 4.103023, 2.054164], [2.055112, 6.159703, 0.005775], [0.001142, 4.094142, 4.097414], [0.001142, 6.159703, 6.162975], [2.050182, 4.105934, 6.162975], [2.050182, 6.159703, 4.109206], [0.001142, 4.094142, 8.228536], [0.001142, 6.159703, 10.266205], [2.049531, 4.103023, 10.271786], [2.050182, 6.159703, 8.216744], [0.001142, 8.201479, 0.005775], [0.001142, 10.292701, 2.029977], [2.049531, 8.216383, 2.054164], [2.025344, 10.292701, 0.005775], [0.001142, 8.225264, 4.097414], [0.001142, 10.262933, 6.162975], [2.050182, 8.213472, 6.162975], [2.049531, 10.268514, 4.106295], [0.001142, 8.225264, 8.228536], [0.001142, 10.292701, 10.295973], [2.049531, 8.216383, 10.271786], [2.049531, 10.268514, 8.219655], [4.116566, 0.002503, 0.005775], [4.101662, 2.050892, 2.054164], [6.158342, 0.002503, 2.059745], [6.158342, 2.056473, 0.005775], [4.092781, 0.002503, 4.097414], [4.104573, 2.051543, 6.162975], [6.158342, 0.002503, 6.162975], [6.158342, 2.051543, 4.109206], [4.092781, 0.002503, 8.228536], [4.101662, 2.050892, 10.271786], [6.158342, 0.002503, 10.266205], [6.158342, 2.051543, 8.216744], [4.092781, 4.094142, 0.005775], [4.104573, 6.159703, 2.054815], [6.158342, 4.105934, 2.054815], [6.158342, 6.159703, 0.005775], [4.103689, 4.10505, 4.108322], [4.10408, 6.159703, 6.162975], [6.158342, 4.105441, 6.162975], [6.158342, 6.159703, 4.108713], [4.103689, 4.10505, 8.217628], [4.104573, 6.159703, 10.271135], [6.158342, 4.105934, 10.271135], [6.158342, 6.159703, 8.217237], [4.092781, 8.225264, 0.005775], [4.101662, 10.268514, 2.054164], [6.158342, 8.213472, 2.054815], [6.158342, 10.262933, 0.005775], [4.103689, 8.214356, 4.108322], [4.104573, 10.267863, 6.162975], [6.158342, 8.213965, 6.162975], [6.158342, 10.267863, 4.109206], [4.103689, 8.214356, 8.217628], [4.101662, 10.268514, 10.271786], [6.158342, 8.213472, 10.271135], [6.158342, 10.267863, 8.216744], [8.200118, 0.002503, 0.005775], [8.215022, 2.050892, 2.054164], [10.29134, 0.002503, 2.029977], [10.29134, 2.026705, 0.005775], [8.223903, 0.002503, 4.097414], [8.212111, 2.051543, 6.162975], [10.261571, 0.002503, 6.162975], [10.267153, 2.050892, 4.106295], [8.223903, 0.002503, 8.228536], [8.215022, 2.050892, 10.271786], [10.29134, 0.002503, 10.295973], [10.267153, 2.050892, 8.219655], [8.223903, 4.094142, 0.005775], [8.212111, 6.159703, 2.054815], [10.267153, 4.103023, 2.054164], [10.261571, 6.159703, 0.005775], [8.212995, 4.10505, 4.108322], [8.212604, 6.159703, 6.162975], [10.266502, 4.105934, 6.162975], [10.266502, 6.159703, 4.109206], [8.212995, 4.10505, 8.217628], [8.212111, 6.159703, 10.271135], [10.267153, 4.103023, 10.271786], [10.266502, 6.159703, 8.216744], [8.223903, 8.225264, 0.005775], [8.215022, 10.268514, 2.054164], [10.267153, 8.216383, 2.054164], [10.29134, 10.292701, 0.005775], [8.212995, 8.214356, 4.108322], [8.212111, 10.267863, 6.162975], [10.266502, 8.213472, 6.162975], [10.267153, 10.268514, 4.106295], [8.212995, 8.214356, 8.217628], [8.215022, 10.268514, 10.271786], [10.267153, 8.216383, 10.271786], [10.267153, 10.268514, 8.219655]]}}, {"cell": "close-packed stack, pure, with no fault", "dft_version": "0.2.0", "k_mesh": [15, 15, 5], "energy_eV": -182494.56517566176, "stress_GPa": [[0.1023, 0.0, 0.0], [0.0, 0.1023, 0.0], [0.0, 0.0, -0.0302]], "total_site_moment_bohr_magnetons": 0.0, "start_made_by": "the ideal lattice", "start_angstrom": {"symbols": ["Ag", "Ag", "Ag", "Ag", "Ag", "Ag", "Ag", "Ag", "Ag", "Ag", "Ag", "Ag", "Ag", "Ag", "Ag", "Ag", "Ag", "Ag", "Ag", "Ag", "Ag", "Ag", "Ag", "Ag"], "cell": [[5.805347, -0.0, 0.0], [2.902673, 5.027578, 0.0], [0.0, 0.0, 14.220137]], "positions": [[0.0, 0.0, 0.0], [1.451337, 2.513789, 0.0], [2.902673, -0.0, 0.0], [4.35401, 2.513789, 0.0], [1.451337, 0.83793, 2.370023], [2.902673, 3.351718, 2.370023], [4.35401, 0.83793, 2.370023], [5.805347, 3.351718, 2.370023], [2.902673, 1.675859, 4.740046], [4.35401, 4.189648, 4.740046], [5.805347, 1.675859, 4.740046], [7.256683, 4.189648, 4.740046], [4.35401, 2.513789, 7.110069], [2.902673, 0.0, 7.110069], [1.451337, 2.513789, 7.110069], [-0.0, 0.0, 7.110069], [5.805347, 3.351718, 9.480091], [4.35401, 0.83793, 9.480091], [2.902673, 3.351718, 9.480091], [1.451337, 0.83793, 9.480091], [7.256683, 4.189648, 11.850114], [5.805347, 1.675859, 11.850114], [4.35401, 4.189648, 11.850114], [2.902673, 1.675859, 11.850114]]}, "relaxed_by_dft_angstrom": {"symbols": ["Ag", "Ag", "Ag", "Ag", "Ag", "Ag", "Ag", "Ag", "Ag", "Ag", "Ag", "Ag", "Ag", "Ag", "Ag", "Ag", "Ag", "Ag", "Ag", "Ag", "Ag", "Ag", "Ag", "Ag"], "cell": [[5.805347, 0.0, 0.0], [2.902673, 5.027578, 0.0], [0.0, 0.0, 14.220137]], "positions": [[-0.0, -0.0, 0.0], [1.451336, 2.513789, 0.0], [2.902674, -0.0, 0.0], [4.35401, 2.513789, 0.0], [1.451337, 0.837929, 2.370023], [2.902673, 3.351718, 2.370023], [4.35401, 0.837929, 2.370023], [5.805347, 3.351718, 2.370023], [2.902673, 1.675859, 4.740046], [4.35401, 4.189648, 4.740046], [5.805347, 1.675859, 4.740046], [7.256683, 4.189648, 4.740046], [4.35401, 2.513789, 7.110069], [2.902674, -0.0, 7.110069], [1.451336, 2.513789, 7.110069], [-0.0, -0.0, 7.110069], [5.805347, 3.351718, 9.480091], [4.35401, 0.837929, 9.480091], [2.902673, 3.351718, 9.480091], [1.451337, 0.837929, 9.480091], [7.256683, 4.189648, 11.850114], [5.805347, 1.675859, 11.850114], [4.35401, 4.189648, 11.850114], [2.902673, 1.675859, 11.850114]]}}, {"cell": "close-packed stack, pure, with a fault", "dft_version": "0.2.0", "k_mesh": [15, 15, 5], "energy_eV": -182494.53199913597, "stress_GPa": [[0.1084, -0.0008, 0.0215], [-0.0008, 0.1075, -0.0124], [0.0215, -0.0124, -0.2204]], "total_site_moment_bohr_magnetons": 0.0, "start_made_by": "the ideal lattice", "start_angstrom": {"symbols": ["Ag", "Ag", "Ag", "Ag", "Ag", "Ag", "Ag", "Ag", "Ag", "Ag", "Ag", "Ag", "Ag", "Ag", "Ag", "Ag", "Ag", "Ag", "Ag", "Ag", "Ag", "Ag", "Ag", "Ag"], "cell": [[5.805347, -0.0, 0.0], [2.902673, 5.027578, 0.0], [-1.451337, 0.83793, 14.220137]], "positions": [[0.0, 0.0, 0.0], [1.451337, 2.513789, 0.0], [2.902673, -0.0, 0.0], [4.35401, 2.513789, 0.0], [1.451337, 0.83793, 2.370023], [2.902673, 3.351718, 2.370023], [4.35401, 0.83793, 2.370023], [5.805347, 3.351718, 2.370023], [2.902673, 1.675859, 4.740046], [4.35401, 4.189648, 4.740046], [5.805347, 1.675859, 4.740046], [7.256683, 4.189648, 4.740046], [4.35401, 2.513789, 7.110069], [5.805347, 5.027578, 7.110069], [1.451337, 2.513789, 7.110069], [2.902673, 5.027578, 7.110069], [5.805347, 3.351718, 9.480091], [4.35401, 0.83793, 9.480091], [2.902673, 3.351718, 9.480091], [1.451337, 0.83793, 9.480091], [1.451337, 4.189648, 11.850114], [0.0, 1.675859, 11.850114], [4.35401, 4.189648, 11.850114], [2.902673, 1.675859, 11.850114]]}, "relaxed_by_dft_angstrom": {"symbols": ["Ag", "Ag", "Ag", "Ag", "Ag", "Ag", "Ag", "Ag", "Ag", "Ag", "Ag", "Ag", "Ag", "Ag", "Ag", "Ag", "Ag", "Ag", "Ag", "Ag", "Ag", "Ag", "Ag", "Ag"], "cell": [[5.805347, 0.0, 0.0], [2.902673, 5.027578, 0.0], [-1.451337, 0.83793, 14.220137]], "positions": [[-0.00011, 6.3e-05, 0.003446], [1.451227, 2.513852, 0.003446], [2.902564, 6.3e-05, 0.003446], [4.3539, 2.513852, 0.003446], [1.451288, 0.837958, 2.375123], [2.902624, 3.351747, 2.375123], [4.353961, 0.837958, 2.375123], [5.805298, 3.351747, 2.375123], [2.902654, 1.67587, 4.741737], [4.353991, 4.189659, 4.741737], [5.805328, 1.67587, 4.741737], [7.256664, 4.189659, 4.741737], [4.354029, 2.513778, 7.108378], [5.805366, 5.027567, 7.108378], [1.451356, 2.513778, 7.108378], [2.902692, 5.027567, 7.108378], [5.805396, 3.35169, 9.474992], [4.354059, 0.837901, 9.474992], [2.902722, 3.35169, 9.474992], [1.451386, 0.837901, 9.474992], [1.451446, 4.189585, 11.846668], [0.00011, 1.675796, 11.846668], [4.35412, 4.189585, 11.846668], [2.902783, 1.675796, 11.846668]]}}, {"cell": "close-packed stack, one Ir, with no fault", "k_mesh": [15, 15, 5], "energy_eV": -186838.0620453571, "stress_GPa": [[-0.0209, 0.0, -0.0], [0.0, -0.0209, 0.0], [-0.0, 0.0, 0.2281]], "total_site_moment_bohr_magnetons": 0.0, "start_made_by": "the ideal lattice", "start_angstrom": {"symbols": ["Ir", "Ag", "Ag", "Ag", "Ag", "Ag", "Ag", "Ag", "Ag", "Ag", "Ag", "Ag", "Ag", "Ag", "Ag", "Ag", "Ag", "Ag", "Ag", "Ag", "Ag", "Ag", "Ag", "Ag"], "cell": [[5.784133, 0.0, -0.0], [2.892067, 5.009207, -0.0], [0.0, 0.0, 14.168176]], "positions": [[0.0, 0.0, 0.0], [1.446033, 2.504603, -0.0], [2.892067, 0.0, -0.0], [4.3381, 2.504603, -0.0], [1.446033, 0.834868, 2.361363], [2.892067, 3.339471, 2.361363], [4.3381, 0.834868, 2.361363], [5.784133, 3.339471, 2.361363], [2.892067, 1.669736, 4.722725], [4.3381, 4.174339, 4.722725], [5.784133, 1.669736, 4.722725], [7.230167, 4.174339, 4.722725], [4.3381, 2.504603, 7.084088], [2.892067, 0.0, 7.084088], [1.446033, 2.504603, 7.084088], [0.0, 0.0, 7.084088], [5.784133, 3.339471, 9.44545], [4.3381, 0.834868, 9.44545], [2.892067, 3.339471, 9.44545], [1.446033, 0.834868, 9.44545], [7.230167, 4.174339, 11.806813], [5.784133, 1.669736, 11.806813], [4.3381, 4.174339, 11.806813], [2.892067, 1.669736, 11.806813]]}, "relaxed_by_dft_angstrom": {"symbols": ["Ir", "Ag", "Ag", "Ag", "Ag", "Ag", "Ag", "Ag", "Ag", "Ag", "Ag", "Ag", "Ag", "Ag", "Ag", "Ag", "Ag", "Ag", "Ag", "Ag", "Ag", "Ag", "Ag", "Ag"], "cell": [[5.784133, 0.0, 0.0], [2.892067, 5.009207, 0.0], [0.0, 0.0, 14.168176]], "positions": [[0.0, -0.0, -0.0], [1.446034, 2.504603, -0.0], [2.892066, -0.0, -0.0], [4.3381, 2.504603, -0.0], [1.432142, 0.826848, 2.314898], [2.892067, 3.355511, 2.314898], [4.351991, 0.826848, 2.314898], [5.784133, 3.339471, 2.371784], [2.892067, 1.669736, 4.676895], [4.335942, 4.175585, 4.710941], [5.784133, 1.667243, 4.710941], [7.232325, 4.175585, 4.710941], [4.3381, 2.504603, 7.084088], [2.892066, -0.0, 7.084088], [1.446034, 2.504603, 7.084088], [0.0, -0.0, 7.084088], [5.784133, 3.339471, 9.49128], [4.340258, 0.833622, 9.457235], [2.892067, 3.341964, 9.457235], [1.443875, 0.833622, 9.457235], [7.244058, 4.182359, 11.853277], [5.784133, 1.653695, 11.853277], [4.324209, 4.182359, 11.853277], [2.892067, 1.669736, 11.796391]]}}, {"cell": "close-packed stack, one Ir in layer 1 from a fault", "k_mesh": [15, 15, 5], "energy_eV": -186837.9658895186, "stress_GPa": [[-0.0378, 0.0091, -0.0912], [0.0091, -0.0273, 0.0527], [-0.0912, 0.0527, -0.1156]], "total_site_moment_bohr_magnetons": 0.0, "start_made_by": "the ideal lattice", "start_angstrom": {"symbols": ["Ir", "Ag", "Ag", "Ag", "Ag", "Ag", "Ag", "Ag", "Ag", "Ag", "Ag", "Ag", "Ag", "Ag", "Ag", "Ag", "Ag", "Ag", "Ag", "Ag", "Ag", "Ag", "Ag", "Ag"], "cell": [[5.784133, 0.0, -0.0], [2.892067, 5.009207, -0.0], [-1.446033, 0.834868, 14.168176]], "positions": [[0.0, 0.0, 0.0], [1.446033, 2.504603, -0.0], [2.892067, 0.0, -0.0], [4.3381, 2.504603, -0.0], [1.446033, 0.834868, 2.361363], [2.892067, 3.339471, 2.361363], [4.3381, 0.834868, 2.361363], [5.784133, 3.339471, 2.361363], [2.892067, 1.669736, 4.722725], [4.3381, 4.174339, 4.722725], [5.784133, 1.669736, 4.722725], [7.230167, 4.174339, 4.722725], [4.3381, 2.504603, 7.084088], [5.784133, 5.009207, 7.084088], [1.446033, 2.504603, 7.084088], [2.892067, 5.009207, 7.084088], [5.784133, 3.339471, 9.44545], [4.3381, 0.834868, 9.44545], [2.892067, 3.339471, 9.44545], [1.446033, 0.834868, 9.44545], [1.446033, 4.174339, 11.806813], [-0.0, 1.669736, 11.806813], [4.3381, 4.174339, 11.806813], [2.892067, 1.669736, 11.806813]]}, "relaxed_by_dft_angstrom": {"symbols": ["Ir", "Ag", "Ag", "Ag", "Ag", "Ag", "Ag", "Ag", "Ag", "Ag", "Ag", "Ag", "Ag", "Ag", "Ag", "Ag", "Ag", "Ag", "Ag", "Ag", "Ag", "Ag", "Ag", "Ag"], "cell": [[5.784133, 0.0, 0.0], [2.892067, 5.009207, 0.0], [-1.446033, 0.834868, 14.168176]], "positions": [[0.000982, -0.000567, 0.006996], [1.441793, 2.507051, 0.003978], [2.892318, -0.005261, 0.002081], [4.342781, 2.507016, 0.002081], [1.432479, 0.8265, 2.324169], [2.892536, 3.355394, 2.324169], [4.351664, 0.827037, 2.320125], [5.783149, 3.340039, 2.373254], [2.893248, 1.669054, 4.677052], [4.337306, 4.174797, 4.718452], [5.782797, 1.668054, 4.711752], [7.230955, 4.176337, 4.711752], [4.336155, 2.501877, 7.084547], [5.785522, 5.012255, 7.084547], [1.448243, 2.503328, 7.073837], [2.890988, 5.00983, 7.085324], [5.789894, 3.336145, 9.457445], [4.338868, 0.834424, 9.460113], [2.886076, 3.337061, 9.459534], [1.445126, 0.841261, 9.459534], [1.444581, 4.191527, 11.847874], [-0.015612, 1.6624, 11.847874], [4.338934, 4.173858, 11.800942], [2.907083, 1.661066, 11.844324]]}}, {"cell": "close-packed stack, one Ir in layer 2 from a fault", "k_mesh": [15, 15, 5], "energy_eV": -186837.98539076085, "stress_GPa": [[0.0089, -0.0163, -0.1195], [-0.0163, -0.01, 0.069], [-0.1195, 0.069, -0.0922]], "total_site_moment_bohr_magnetons": 0.0, "start_made_by": "the ideal lattice", "start_angstrom": {"symbols": ["Ag", "Ag", "Ag", "Ag", "Ir", "Ag", "Ag", "Ag", "Ag", "Ag", "Ag", "Ag", "Ag", "Ag", "Ag", "Ag", "Ag", "Ag", "Ag", "Ag", "Ag", "Ag", "Ag", "Ag"], "cell": [[5.784133, 0.0, -0.0], [2.892067, 5.009207, -0.0], [-1.446033, 0.834868, 14.168176]], "positions": [[0.0, 0.0, 0.0], [1.446033, 2.504603, -0.0], [2.892067, 0.0, -0.0], [4.3381, 2.504603, -0.0], [1.446033, 0.834868, 2.361363], [2.892067, 3.339471, 2.361363], [4.3381, 0.834868, 2.361363], [5.784133, 3.339471, 2.361363], [2.892067, 1.669736, 4.722725], [4.3381, 4.174339, 4.722725], [5.784133, 1.669736, 4.722725], [7.230167, 4.174339, 4.722725], [4.3381, 2.504603, 7.084088], [5.784133, 5.009207, 7.084088], [1.446033, 2.504603, 7.084088], [2.892067, 5.009207, 7.084088], [5.784133, 3.339471, 9.44545], [4.3381, 0.834868, 9.44545], [2.892067, 3.339471, 9.44545], [1.446033, 0.834868, 9.44545], [1.446033, 4.174339, 11.806813], [-0.0, 1.669736, 11.806813], [4.3381, 4.174339, 11.806813], [2.892067, 1.669736, 11.806813]]}, "relaxed_by_dft_angstrom": {"symbols": ["Ag", "Ag", "Ag", "Ag", "Ir", "Ag", "Ag", "Ag", "Ag", "Ag", "Ag", "Ag", "Ag", "Ag", "Ag", "Ag", "Ag", "Ag", "Ag", "Ag", "Ag", "Ag", "Ag", "Ag"], "cell": [[5.784133, 0.0, 0.0], [2.892067, 5.009207, 0.0], [-1.446033, 0.834868, 14.168176]], "positions": [[0.015325, 0.009134, 0.046438], [1.445786, 2.486764, 0.046438], [2.876892, 0.008761, 0.049132], [4.338176, 2.50456, -0.002483], [1.445415, 0.835224, 2.368749], [2.890982, 3.340098, 2.365075], [4.337623, 0.834763, 2.365447], [5.783985, 3.339936, 2.365447], [2.877261, 1.662197, 4.680763], [4.337226, 4.19093, 4.680763], [5.796742, 1.662456, 4.679337], [7.228444, 4.175334, 4.732976], [4.33761, 2.504886, 7.035066], [5.782698, 5.010036, 7.074842], [1.446544, 2.503207, 7.070906], [2.893532, 5.009463, 7.070906], [5.782251, 3.335905, 9.437658], [4.340247, 0.838281, 9.437658], [2.894872, 3.337852, 9.446174], [1.444998, 0.835465, 9.440665], [1.440929, 4.177287, 11.819593], [0.001941, 1.668615, 11.822079], [4.345805, 4.178195, 11.824063], [2.89258, 1.661135, 11.824063]]}}, {"cell": "close-packed stack, one Ir in layer 3 from a fault", "k_mesh": [15, 15, 5], "energy_eV": -186838.00381203453, "stress_GPa": [[-0.0035, -0.0176, -0.1215], [-0.0176, -0.0238, 0.0701], [-0.1215, 0.0701, -0.0433]], "total_site_moment_bohr_magnetons": 0.0, "start_made_by": "the ideal lattice", "start_angstrom": {"symbols": ["Ag", "Ag", "Ag", "Ag", "Ag", "Ag", "Ag", "Ag", "Ir", "Ag", "Ag", "Ag", "Ag", "Ag", "Ag", "Ag", "Ag", "Ag", "Ag", "Ag", "Ag", "Ag", "Ag", "Ag"], "cell": [[5.784133, 0.0, -0.0], [2.892067, 5.009207, -0.0], [-1.446033, 0.834868, 14.168176]], "positions": [[0.0, 0.0, 0.0], [1.446033, 2.504603, -0.0], [2.892067, 0.0, -0.0], [4.3381, 2.504603, -0.0], [1.446033, 0.834868, 2.361363], [2.892067, 3.339471, 2.361363], [4.3381, 0.834868, 2.361363], [5.784133, 3.339471, 2.361363], [2.892067, 1.669736, 4.722725], [4.3381, 4.174339, 4.722725], [5.784133, 1.669736, 4.722725], [7.230167, 4.174339, 4.722725], [4.3381, 2.504603, 7.084088], [5.784133, 5.009207, 7.084088], [1.446033, 2.504603, 7.084088], [2.892067, 5.009207, 7.084088], [5.784133, 3.339471, 9.44545], [4.3381, 0.834868, 9.44545], [2.892067, 3.339471, 9.44545], [1.446033, 0.834868, 9.44545], [1.446033, 4.174339, 11.806813], [-0.0, 1.669736, 11.806813], [4.3381, 4.174339, 11.806813], [2.892067, 1.669736, 11.806813]]}, "relaxed_by_dft_angstrom": {"symbols": ["Ag", "Ag", "Ag", "Ag", "Ag", "Ag", "Ag", "Ag", "Ir", "Ag", "Ag", "Ag", "Ag", "Ag", "Ag", "Ag", "Ag", "Ag", "Ag", "Ag", "Ag", "Ag", "Ag", "Ag"], "cell": [[5.784133, 0.0, 0.0], [2.892067, 5.009207, 0.0], [-1.446033, 0.834868, 14.168176]], "positions": [[-0.000108, 6.2e-05, 0.052524], [1.446412, 2.504384, 0.01143], [2.891508, 0.000909, 0.013884], [4.337033, 2.504632, 0.013884], [1.460974, 0.843187, 2.410399], [2.892332, 3.322372, 2.410399], [4.323998, 0.843009, 2.411298], [5.784999, 3.338971, 2.356761], [2.891934, 1.669812, 4.724018], [4.337864, 4.174475, 4.724467], [5.783805, 1.669809, 4.723858], [7.229939, 4.174586, 4.723858], [4.323046, 2.49624, 7.038528], [5.783849, 5.026425, 7.038528], [1.459455, 2.496854, 7.036147], [2.89032, 5.010215, 7.091841], [5.784607, 3.339198, 9.391893], [4.336874, 0.835576, 9.435979], [2.891416, 3.337261, 9.42836], [1.447622, 0.836536, 9.42836], [1.444737, 4.172928, 11.805838], [0.000574, 1.671564, 11.805838], [4.341357, 4.172459, 11.795212], [2.893319, 1.669013, 11.80845]]}}], "run_times": ["r²SCAN equation of state in the DFT code (1 atoms): 14 s on 16 vCPUs (Intel Xeon).", "vibrations with the learned potential PET-OMat (108 atoms): 63 s on 16 vCPUs (Intel Xeon).", "search for sites, and vibrations, with the learned potential PET-OMat (108 atoms): 82 s on 16 vCPUs (Intel Xeon).", "r²SCAN relaxation, 4 runs (24 to 108 atoms): 33 to 200 s each on 16 vCPUs (AMD EPYC).", "r²SCAN relaxation, 4 runs (24 atoms): 87 to 437 s each on 60 vCPUs (AMD EPYC, Intel Xeon).", "search for states of lower symmetry with the learned potential PET-OMat (24 atoms): 17 s on 16 vCPUs (AMD EPYC)."]}